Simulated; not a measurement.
{"formula": "NbP3O9", "space_group": "Cc", "property": "band gap and magnetic moments under pressure", "method": {"name": "r²SCAN, from cells of slightly less and more volume with the shape and atoms relaxed, at 0 K", "program": "dft", "known_error": "In our tests of r²SCAN on nine mostly stiff crystals without moments, the gap's dE/d ln V was on average 1.0 eV from the measured one and its dE/dP 7 meV per GPa, though a soft crystal's error per GPa can be many times that, and those tests say nothing of a magnet's slopes."}, "notes": ["The remaining notes are on the crystal's structure and ground state.", "r²SCAN can choose the wrong magnetic order, or give one to a crystal that really has none."], "caution": "Some of these results are doubtful; see the notes after them.", "structure": {"cell": {"a": 13.776, "b": 6.635, "c": 9.736, "beta": 127.55}, "sites": [["Nb", "4a", 0, 0.2377, 0], ["P", "4a", 0.1443, 0.4126, 0.8256], ["P", "4a", 0.2569, 0.0681, 0.7661], ["P", "4a", 0.3553, 0.3983, 0.6715], ["O", "4a", 0.045, 0.339, 0.8303], ["O", "4a", 0.1085, 0.479, 0.1658], ["O", "4a", 0.1398, 0.0159, 0.1109], ["O", "4a", 0.2347, 0.2325, 0.863], ["O", "4a", 0.2323, 0.4437, 0.4853], ["O", "4a", 0.3239, 0.1809, 0.7022], ["O", "4a", 0.346, 0.0771, 0.4025], ["O", "4a", 0.3697, 0.462, 0.3032], ["O", "4a", 0.461, 0.3802, 0.668]], "relaxed_in": "r²SCAN", "starting_structure": "a calculated one from the Alexandria database"}, "values": {"gap_slope_with_pressure_meV_per_GPa": 22.9, "gap_slope_with_log_volume_eV": -0.97, "least_direct_gap_slope_with_log_volume_eV": -1.07, "log_moment_slope_with_log_volume": 0.09, "hydrostatic_bulk_modulus_GPa": 42.4}, "ground_state": {"method": "r²SCAN", "program": "dft", "energy_above_hull_meV_per_atom": 76, "band_gap_eV": 0.65, "magnetic_order": "ferromagnetic", "kind_of_order_is_decided_in_this_method": false}, "notes_on_the_results": {"notes": ["With 2% less and more volume (steps of 0.02 in ln V), and the shape and atoms relaxed, in the same magnetic order, the pressure changes by +0.85 and −0.85 GPa, which is a bulk modulus of 42.4 GPa. Each 1% of volume changes a by 0.32%, b by 0.14% and c by 0.47%, and the angles too.", "The r²SCAN gap changes by +22 meV when squeezed and by −17 meV when stretched, so dE/d ln V is −0.97 eV and dE/dP is 22.9 meV per GPa.", "The least direct gap changes by +25 meV when squeezed and by −18 meV when stretched, so its dE/d ln V is −1.07 eV and its dE/dP is 25.2 meV per GPa.", "The integral of the spin density's size, which is 0.16 μB per atom, changes by −0.18% when squeezed and by +0.17% when stretched, so d ln m/d ln V is 0.09. The net moment doesn't change.", "A slope of under 1 eV in the volume is within the method's error, so even its sign is unsure.", "The remaining notes are on the crystal's structure and ground state.", "The magnetic order is undecided, since the lowest states are too close to rank with confidence.", "The gap depends on the order: in r²SCAN and on the same k-points, another state, with opposed spins and no net moment, has a gap that is 0.08 eV wider.", "Without a U, the gap in r²SCAN of a compound with moments on an open d shell can be several times too narrow."]}, "run_times": {"this_property": ["r²SCAN relaxation in a fixed cell, 7 runs (26 atoms, 120 k-points, spin-polarised): from 79 s (4 steps) to 2.3 min (7 steps) on 16 vCPUs (AMD EPYC), summing to 13 min.", "r²SCAN single point with band energies, 3 runs (26 atoms, 120 k-points, spin-polarised): from 44 s (bands at 48 k-points) to 54 s (bands at 47 k-points) on 16 vCPUs, summing to 2.4 min.", "Together these used 4.1 vCPU-hours."]}}